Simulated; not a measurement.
{"formula": "VN", "space_group": "Fm-3m", "property": "band gap", "method": {"name": "HSE06, without phonons or spin–orbit coupling", "program": "dft", "known_error": "In our tests HSE06 left no gap in two magnets that are measured to have one of about 1 eV or more."}, "notes": ["The calculation keeps the crystal's symmetry, so it could miss a gap that needs orbitals or charges to order, or atoms to pair.", "The remaining notes are on the crystal's structure and ground state.", "A real form can lie above another if it is made at high pressure or temperature. DFT can also misrank two forms, as r²SCAN puts rutile above anatase, and hcp Co above bcc.", "r²SCAN can give a metal moments that are too large, or that the real one lacks, and can choose the wrong order."], "caution": "The crystal's structure or ground state is in some doubt; see the notes after the results.", "values": {"band_gap_eV": 0.0}, "measured": ["Measured: band gap 0 eV (NaCl type, a metal, no gap)."], "structure": {"cell": {"a": 4.148}, "sites": [["V", "4a", 0, 0, 0], ["N", "4b", 0.5, 0.5, 0.5]], "relaxed_in": "r²SCAN", "starting_structure": "a measured one from the Crystallography Open Database"}, "ground_state": {"method": "r²SCAN", "program": "dft", "energy_above_hull_meV_per_atom": 132, "band_gap_eV": 0.0, "magnetic_order": "antiferromagnetic"}, "notes_on_the_results": {"notes": ["The remaining notes are on the crystal's structure and ground state.", "The crystal lies 132 meV per atom above another structure of this formula, one from the Materials Project in space group P-6m2.", "In its magnetic order, a distortion strains the crystal by up to 2.0%, which is averaged out in the structure that is given."]}, "run_times": {"this_property": ["HSE06 single point with band energies, 2 runs (4 atoms, 567 k-points, bands at 5 k-points, spin-polarised): 43 to 52 s each on 16 vCPUs (AMD EPYC).", "PBEsol+U single point, 2 runs (4 atoms, 64 k-points, spin-polarised): 2 to 3 s each on 4 vCPUs.", "PBEsol+U search for the lowest filling of the orbitals (4 atoms, 64 k-points, spin-polarised, light settings): 8 s on 4 vCPUs (AMD EPYC).", "Together these used 26 vCPU-minutes."]}}